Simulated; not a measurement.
{"formula": "Nd(NO3)3·6H2O", "space_group": "P-1", "property": "Bader charges", "method": {"name": "r²SCAN+rVV10, with Bader's analysis of the density", "program": "our DFT code", "known_error": "In our tests on ten compounds of lanthanides with 4f in the core, our DFT code's charge on the lanthanide was 0.03 to 0.08 e higher than VASP's, and no other element's differed by more."}, "notes": ["Sites are numbered by element in the order of the structure's list, and are given only where an element's atoms differ by 0.05 e or more.", "A Bader charge is not an oxidation state: in a salt it's usually smaller, and in an alloy it also counts how the atoms share the space.", "Our own script averages the atoms' charges, and gives any maximum of the density on a bond between two like atoms of a non-metal or metalloid to those atoms.", "The remaining notes are on the crystal's structure and ground state.", "Nd is calculated as trivalent, with its 4f electrons held in the core, so their moment and levels are left out. Its PAW file is pslibrary's, regenerated with an added f projector that was set by agreement with VASP.", "The gap in r²SCAN+rVV10 is usually too narrow, but the 4f levels that are left out, above all Pr's and Tb's, can really lie inside a wide gap, and make the real one narrower still."], "caution": "The crystal's structure or ground state is in some doubt; see the notes after the results.", "structure": {"cell": {"a": 6.556, "b": 8.952, "c": 11.543, "alpha": 69.16, "beta": 88.23, "gamma": 70.55}, "sites": [["N", "2i", 0.0735, 0.1667, 0.1748], ["N", "2i", 0.0653, 0.1635, 0.5059], ["N", "2i", 0.1804, 0.2689, 0.8151], ["H", "2i", 0.2016, 0.5342, 0.4908], ["H", "2i", 0.2196, 0.5302, 0.9843], ["H", "2i", 0.2409, 0.8409, 0.9376], ["H", "2i", 0.4572, 0.8706, 0.2993], ["H", "2i", 0.3016, 0.749, 0.7124], ["H", "2i", 0.3944, 0.3595, 0.527], ["H", "2i", 0.3667, 0.8937, 0.6131], ["H", "2i", 0.382, 0.6792, 0.133], ["H", "2i", 0.3951, 0.6628, 0.2746], ["H", "2i", 0.2748, 0.8329, 0.3814], ["H", "2i", 0.4208, 0.8969, 0.9728], ["H", "2i", 0.4132, 0.3563, 0.0444], ["Nd", "2i", 0.1956, 0.4034, 0.2742], ["O", "2i", 0.0039, 0.0728, 0.5976], ["O", "2i", 0.0311, 0.0739, 0.1302], ["O", "2i", 0.0641, 0.6933, 0.565], ["O", "2i", 0.0732, 0.6966, 0.8239], ["O", "2i", 0.0895, 0.3399, 0.8894], ["O", "2i", 0.1018, 0.3401, 0.7023], ["O", "2i", 0.2606, 0.1336, 0.2216], ["O", "2i", 0.2577, 0.1161, 0.4791], ["O", "2i", 0.2842, 0.4479, 0.4587], ["O", "2i", 0.2993, 0.4472, 0.0629], ["O", "2i", 0.3402, 0.1372, 0.8502], ["O", "2i", 0.3878, 0.6018, 0.2195], ["O", "2i", 0.3846, 0.7968, 0.9836], ["O", "2i", 0.419, 0.7792, 0.3599], ["O", "2i", 0.4237, 0.7781, 0.674]], "relaxed_in": "r²SCAN+rVV10", "starting_structure": "a calculated one from the Materials Project"}, "values": {"mean_charges_e": {"N": 0.89, "H": 0.64, "Nd": 2.35, "O": -0.85}, "charges_of_unlike_sites_e": {"O1": -0.53, "O2": -0.5, "O3": -0.61, "O4": -0.65, "O5": -0.59, "O6": -0.59, "O7": -0.57, "O8": -0.58, "O9": -1.27, "O10": -1.27, "O11": -0.54, "O12": -1.29, "O13": -1.23, "O14": -1.23, "O15": -1.24}, "mean_basin_volumes_Å3": {"N": 5.7, "H": 1.8, "Nd": 15.5, "O": 16.0}}, "ground_state": {"method": "r²SCAN+rVV10", "program": "our DFT code", "energy_above_hull_meV_per_atom": 0, "magnetic_order_without_4f_moments": "none"}, "notes_on_the_results": {"notes": ["The remaining notes are on the crystal's structure and ground state.", "Learned potentials relaxed some other structures of this formula and put them higher, and DFT didn't calculate them, so one may still be lower."]}, "run_times": {"this_property": ["Our DFT code, r²SCAN+rVV10 single point with Bader charges (62 atoms, 72 k-points): 30 s on 16 vCPUs (AMD EPYC)."]}}